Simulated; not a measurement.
{"formula": "Ba3Sr5Mo8O24", "space_group": "P222", "property": "magnetic ground state among collinear orders", "method": {"name": "r²SCAN+U (U = 2.7 eV on Mo)", "program": "dft", "known_error": "On oxides and halides with a U in our tests, it told rightly whether a magnet has a net moment or is an antiferromagnet in 158 of 184, missed measured ordered moments by 0.3 μB on average, and gave an order to 10 of 11 that really have none. Its competing phases and elements may have used any of our builds. Put on one zero, their energies agreed within 0.13 meV per atom in nine of ten, but about one magnetic run in fifty ended in another state."}, "notes": ["The moments are spins alone, and a site's is that within a sphere whose radius is about 0.4 of its atom's shortest bond. That holds only a third to three quarters of a 4d or 5d ion's spin.", "A label such as Mo1 counts that element's sites, in the structure's order.", "The gap in r²SCAN+U may be too narrow, but a U on Mo or W can also open a gap in a crystal that is really a metal.", "With a U, an order of the d orbitals can distort a crystal far more than it really does."], "caution": "Some of these results are doubtful; see the notes after them.", "values": {"magnetic_order": "antiferromagnetic", "kind_of_order_is_decided_in_this_method": true, "net_moment_μB_per_formula_unit": 0.0, "site_moments_μB": {"Mo1": [1.01, -1.01], "Mo2": [1.02, -1.02]}, "list_of_orders_from_another_structure_or_filling": [{"order": "the ground state's order (spins opposed in half of the Mo–Mo pairs at 4.00 Å, 2/3 at 4.03 Å and all at 4.13 Å)", "energy_meV_per_magnetic_atom": -136}, {"order": "spins opposed in all of the Mo–Mo pairs at 4.00 Å, 1/3 at 4.03 Å and all at 4.13 Å", "energy_meV_per_magnetic_atom": -82}, {"order": "spins opposed in none of the Mo–Mo pairs at 4.00 Å, 1/3 at 4.03 Å and all at 4.13 Å", "energy_meV_per_magnetic_atom": -74}, {"order": "spins opposed in none of the Mo–Mo pairs at 4.00 Å, 2/3 at 4.03 Å and all at 4.13 Å", "energy_meV_per_magnetic_atom": -59}, {"order": "spins opposed in all of the Mo–Mo pairs at 4.00 Å, all at 4.03 Å and all at 4.13 Å", "energy_meV_per_magnetic_atom": -57}, {"order": "parallel spins", "energy_meV_per_magnetic_atom": 0}]}, "structure": {"cell": {"a": 7.925, "b": 8.153, "c": 8.157}, "sites": [["Ba", "1a", 0, 0, 0], ["Ba", "1b", 0.5, 0, 0], ["Ba", "1c", 0, 0.5, 0], ["Sr", "1d", 0, 0, 0.5], ["Sr", "1e", 0.5, 0.5, 0], ["Sr", "1f", 0.5, 0, 0.5], ["Sr", "1g", 0, 0.5, 0.5], ["Sr", "1h", 0.5, 0.5, 0.5], ["Mo", "4u", 0.251, 0.2513, 0.2529], ["Mo", "4u", 0.2507, 0.2512, 0.747], ["O", "4u", 0.0003, 0.2632, 0.7501], ["O", "4u", 0.2382, 0.0045, 0.7313], ["O", "4u", 0.2433, 0.2653, 0.496], ["O", "4u", 0.2577, 0.2449, 0.0052], ["O", "4u", 0.2686, 0.4953, 0.7575], ["O", "4u", 0.4998, 0.2376, 0.2622]], "relaxed_in": "r²SCAN+U (U = 2.7 eV on Mo)", "starting_structure": "a guess, made by putting other elements into another crystal's structure, and relaxing or resizing it with learned potentials"}, "ground_state": {"method": "r²SCAN+U", "program": "dft", "energy_above_hull_meV_per_atom": 7}, "notes_on_the_results": {"notes": ["By their coarse meshes of k-points, the list's energies can be several meV off.", "The runs in the list of orders had another structure, spin state or filling of the orbitals than the ground state, so their energies don't measure the coupling of its spins.", "The crystal's structure is within 0.1 Å of space group Pmmm.", "The crystal's relaxation began in space group P4/mmm with 40 atoms in the primitive cell, and didn't keep that symmetry.", "Spins are parallel out to 3.98 Å, and opposed in all of the Mo1–Mo2 pairs at 4.03 Å and in all at 4.06 Å. The spins form alternating (011) layers, 2.9 Å apart. In the usual tetragonal axes of the undistorted crystal, they are (101) layers. The pairs that O bridges at over 140° are Mo–O–Mo at 3.95 Å (172°) and 3.98 Å (174°), all parallel; and Mo–O–Mo at 4.03 to 4.13 Å (171 to 176°), all opposed.", "This is the lowest state found from 63 collinear starts. The list's distances and energies, per Mo, are from rougher runs with fewer k-points, on one structure from earlier in the search, far from the final one. With the two compared states relaxed and with the full k-points, this state lies 120 meV per Mo below parallel spins. The list leaves out further states, from −43 up. In the list, the state at −57 is a metal.", "Parallel spins gain 40 meV per Mo by a distortion that changes the crystal's symmetry, to which an opposed order led, and the comparison allows for that.", "The electrons with a U may settle in several states, and this is the lowest that a search found in this cell. The orbitals with a U have less symmetry than the starting structure, and the atoms were free to follow."]}}